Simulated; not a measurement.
{"formula": "K4MnF6", "space_group": "R-3c", "property": "relaxed structure and formation energy", "method": {"name": "r²SCAN+U (U = 1.7 eV on Mn)", "program": "dft", "known_error": "On oxides and halides with a U in our tests, it missed measured formation enthalpies by 0.03 eV per atom and volumes by 1% on average. Its competing phases and elements may have used any of our builds. Put on one zero, their energies agreed within 0.13 meV per atom in nine of ten, but about one magnetic run in fifty ended in another state."}, "notes": ["A learned potential took the relaxation's first steps, and DFT finished it. No distortion of lower symmetry was looked for, except any that an order of spins or orbitals brings, so the crystal may be unstable against one.", "The hull is built from a list of measured and predicted phases of these elements, in the same method. Most of those were relaxed by a learned potential and then loosely by DFT, which in a few left the potential's cell as it was.", "The energies of the metals with a U, and of O₂, F₂ and Cl₂, each have a shift that is fitted to measured formation enthalpies.", "In our tests on fluorides of Cr and Co, the method favoured the metal's higher valence by about 0.2 eV per metal atom, which bears on the energy above the hull.", "A label such as K1 counts that element's sites, in the structure's order.", "The formation energy is relative to bcc K, Mn's fitted energy and F₂'s fitted energy.", "Our list of phases has no other structure of this formula, so none was compared.", "In our tests on five chlorides and bromides, the gap in r²SCAN with a U was up to 1.5 eV too narrow. We have tested no fluoride, whose gap may be several eV too narrow.", "r²SCAN+U can choose the wrong magnetic order, or give one to a crystal that really has none."], "caution": "Some of these results are doubtful; see the notes after them.", "structure": {"cell": {"a": 10.122, "c": 12.628}, "sites": [["K", "6a", 0, 0, 0.25], ["K", "18e", 0.3647, 0, 0.25], ["Mn", "6b", 0, 0, 0], ["F", "36f", 0.025, 0.1821, 0.4019]], "relaxed_in": "r²SCAN+U (U = 1.7 eV on Mn)", "before_relaxation": {"source": "a calculated one from the Alexandria database", "space_group": "R-3c", "cell": {"a": 10.355, "c": 12.801}, "sites": [["K", "6a", 0, 0, 0.25], ["K", "18e", 0.3623, 0, 0.25], ["Mn", "6b", 0, 0, 0], ["F", "36f", 0.0267, 0.1814, 0.4019]]}}, "values": {"formation_energy_eV_per_atom": -2.975, "energy_above_hull_meV_per_atom": 8, "band_gap_eV": 3.87, "gap_is_direct": false, "least_direct_gap_eV": 3.93, "density_g_per_cm3": 2.89, "volume_Å3_per_atom": 16.98, "magnetic_order": "ferromagnetic", "kind_of_order_is_decided_in_this_method": false, "net_moment_μB_per_formula_unit": 5.0, "dimensions_of_bonding": 3, "is_polar": false, "nearest_neighbours_Å": {"Mn–F": 2.13, "K–F": 2.58}, "neighbours": {"K1": "6 F at 2.58 Å [distorted KF₆ trigonal prism]", "K2": "8 F at 2.73 to 2.87 Å", "Mn": "6 F at 2.13 Å [MnF₆ octahedron]", "F": "1 Mn at 2.13 Å and 5 K at 2.58 to 2.87 Å"}, "shortest_distances_of_other_pairs_Å": {"K–Mn": 3.16, "K–K": 3.69}, "lowest_mixture_of_other_formulas": [{"formula": "K3Mn2F7", "space_group": "I4/mmm", "share_of_atoms": 0.545, "formation_energy_eV_per_atom": -3.021, "structure_is_from": "the Materials Project"}, {"formula": "KF", "space_group": "Fm-3m", "share_of_atoms": 0.455, "formation_energy_eV_per_atom": -2.939, "structure_is_from": "the Materials Project"}], "energy_above_that_mixture_meV_per_atom": 8}, "notes_on_the_results": {"notes": ["Another state ties with parallel spins, which are shown by convention.", "The lowest orders that were compared lie within 1 meV per magnetic atom of each other, so in this method the crystal would order only below about 10 K, if at all, unless other pairs of spins couple more strongly.", "The relaxed crystal is itself among the listed phases, one from Alexandria.", "The magnetic order is undecided, since the lowest states are too close to rank with confidence.", "The gap depends on the order: in r²SCAN+U and on the same k-points, another state, with opposed spins and no net moment, has a gap that is 0.13 eV wider.", "Occupations of the d shells' natural orbitals, out of 1 for each spin, with U = 1.7 eV on Mn: Mn, majority 1.00 × 5 and minority 0.08 × 2, 0.03 × 3.", "The band gap is indirect, from the zone-boundary point k = (0, 0.5, 1) to Γ. Both edges of the gap belong to the majority spin. The least direct gap within one spin lies at Γ. Here k is in the reciprocal axes of the conventional cell."]}, "run_times": {"relaxation_and_ground_state": ["The learned potential PET-OMat, first guess at the structure, which DFT may not use (22 atoms): 6 s on 4 vCPUs (AMD EPYC).", "r²SCAN+U single point, 4 runs (22 atoms, spin-polarised): from 11 s (32 k-points) to 29 s (108 k-points) on 4 vCPUs, summing to 79 s.", "r²SCAN+U single point, 5 runs (spin-polarised): from 15 s (22 atoms, 108 k-points) to 31 s (44 atoms, 16 k-points, light settings) on 16 vCPUs (Intel Xeon), summing to 1.8 min.", "r²SCAN+U relaxation (22 atoms, 32 k-points, spin-polarised, 5 steps): 32 s on 4 vCPUs (Intel Xeon 6975P-C).", "r²SCAN+U single point with band energies, 2 runs (22 atoms, 108 k-points, spin-polarised): 43 s (bands at 8 k-points) and 66 s (bands at 23 k-points) on 4 vCPUs (Intel Xeon 6975P-C).", "Together these used 44 vCPU-minutes."]}}